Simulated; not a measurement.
{"material": "amorphous La₇₀Al₁₅Zr₁₀Hf₅ oxide", "nominal_atomic_percent": {"Al": 5.83, "Hf": 1.94, "La": 27.18, "O": 61.17, "Zr": 3.88}, "how_its_cells_were_made": "The learned potential PET-MAD-S 1.6 cooled 6 melts of about 103 atoms (starting temperature 3600 to 4000 K) at 79 to 87 K/ps, with its pressure corrected to DFT's, to 45% of their starting temperature, and then to 300 K in a few ps. VASP, in r²SCAN+rVV10 without spin, then relaxed each glass's atoms and volume at 0 K. Springs kept the hot anions from pairing. So fast a quench leaves more disorder than a real glass has, and the composition may really crystallise or unmix.", "cell": "Number 5 of 6. One cell's values scatter about the glass's.", "atoms_in_the_cell": {"Al": 6, "Hf": 2, "La": 28, "O": 63, "Zr": 4}, "structure": {"method": "A learned potential's quench, last relaxed in r²SCAN+rVV10 by our DFT code.", "cubic_cell_side_angstrom": 11.618, "positions_angstrom": {"Al": [[3.55, 8.78, 2.66], [1.38, 9.96, 1.06], [3.03, 6.99, 5.3], [10.57, 1.6, 4.84], [8.15, 9.04, 7.1], [9.67, 2.54, 8.99]], "Hf": [[0.18, 0.59, 2.55], [10.36, 11.42, 7.22]], "La": [[6.17, 2.79, 2.09], [4.7, 4.22, 4.94], [1.36, 9.4, 8.74], [4.37, 5.85, 1.28], [1.81, 3.4, 10.23], [7.21, 2.63, 6.87], [3.78, 0.37, 11.35], [6.94, 9.68, 1.3], [4.69, 9.4, 6.76], [0.86, 3.59, 6.57], [1.08, 5.69, 3.33], [3.26, 5.86, 8.19], [11.54, 0.51, 10.76], [4.61, 8.48, 10.35], [9.43, 8.88, 10.11], [1.19, 9.92, 4.8], [7.88, 6.07, 0.59], [3.55, 1.14, 7.69], [9.98, 8.25, 2.78], [6.83, 0.05, 9.39], [0.88, 7.05, 11.45], [7.07, 6.21, 7.9], [8.8, 4.36, 4.25], [11.31, 7.15, 6.5], [7.67, 11.53, 4.42], [10.68, 3.74, 1.13], [6.57, 7.32, 4.19], [10.41, 5.42, 9.05]], "O": [[1.64, 0.07, 0.96], [8.84, 8.35, 0.71], [6.09, 4.52, 0.23], [3.81, 2.07, 5.49], [6.47, 2.62, 4.39], [4.68, 6.67, 5.69], [11.29, 7.71, 9.28], [2.97, 11.06, 6.02], [7.59, 9.49, 8.72], [5.55, 10.53, 11.19], [3.72, 4.86, 10.3], [3.81, 2.73, 0.34], [11.13, 2.61, 3.51], [8.98, 1.1, 8.24], [1.97, 0.94, 9.82], [3.2, 4.04, 3.04], [6.78, 8.43, 6.25], [8.48, 3.36, 1.78], [2.4, 8.14, 6.5], [3.09, 10.26, 3.4], [3.78, 10.22, 8.81], [2.12, 5.83, 1.24], [8.95, 1.97, 5.32], [7.2, 5.03, 5.83], [8.72, 3.87, 8.32], [8.55, 11.14, 11.14], [4.33, 1.16, 2.42], [5.11, 7.39, 8.43], [10.69, 11.6, 4.14], [5.51, 10.89, 4.79], [10.96, 6.15, 1.79], [6.06, 7.41, 0.22], [0.28, 10.05, 2.43], [0.1, 7.76, 4.35], [11.59, 9.81, 6.76], [5.8, 4.16, 8.45], [2.81, 7.48, 3.63], [2.69, 3.39, 8.01], [5.76, 5.17, 3.03], [0.02, 4.9, 10.88], [6.83, 1.98, 11.17], [8.46, 6.42, 3.16], [8.0, 9.37, 3.4], [1.04, 2.59, 0.96], [1.87, 1.14, 3.53], [11.46, 1.28, 6.35], [9.14, 7.59, 7.3], [0.49, 9.61, 11.21], [10.41, 1.0, 1.23], [5.22, 8.37, 2.56], [2.3, 5.4, 5.47], [7.41, 0.5, 2.09], [2.77, 8.86, 1.04], [11.36, 2.96, 8.71], [8.83, 10.48, 6.36], [0.86, 5.55, 7.88], [10.86, 10.79, 9.02], [2.5, 7.56, 9.77], [4.76, 1.6, 9.65], [9.73, 2.39, 10.76], [8.56, 6.49, 10.04], [5.98, 0.69, 7.33], [10.83, 5.03, 5.41]], "Zr": [[3.9, 0.35, 4.34], [8.46, 1.24, 0.51], [5.3, 3.48, 10.3], [2.71, 2.42, 2.1]]}}, "density": {"method": "The volume that VASP's r²SCAN+rVV10 gave after the learned potential's quench.", "known_error": "It was 4% from the measured density (root mean square) in 45 oxide glasses and dense films.", "g_per_cm3": 6.12}, "thermal_conductivity": {"method": "Calculated by the harmonic theory of Allen and Feldman, in r²SCAN+rVV10 without spin, by our plane-wave PAW DFT code. That relaxed the cell's atoms again at its volume, to 0.003 eV/Å, and found its force constants by perturbation theory, at 500 eV and Γ. They were interpolated to 4×4×4 wavevectors, with the long-ranged forces of the Born charges. A mode's diffusivity sums its couplings to the others by the heat flux, and we gave that sum's delta function a Gaussian's standard deviation of 0.86 meV, which is four spacings of the lower half of the modes. The modes have Bose–Einstein statistics, and the structure is frozen at every temperature. Anharmonicity, the long free paths of sound waves, any electrons' heat and a film's interfaces are left out.", "known_error": "It usually reads low, and it failed its check on films. For about 55 bulk oxide glasses at room temperature, it gave a median 0.8 of the measured value, and 0.65 to 1.1 for eight in ten. About a quarter of those were measured as diffusivities, which we multiplied by our own heat capacities. For 19 oxide and nitride films the median was 0.8 too, but that range was 0.5 to 1.6, and it predicted the changes between one laboratory's films no better than assuming none. In–Zn and In–Ga–Zn oxides read 0.45 to 0.75, and no oxide of Hf or Zr could be checked. Other temperatures are nearly unchecked, and the cold values can be much lower still, as Si₃N₄'s was at 100 K.", "cautions": ["Some of these results are doubtful; see the notes after them."], "at_300_k_w_per_m_k": 0.792, "along_x_y_and_z_at_300_k_w_per_m_k": [0.813, 0.768, 0.795], "by_temperature_w_per_m_k": {"100 K": 0.453, "150 K": 0.597, "200 K": 0.691, "250 K": 0.752, "300 K": 0.792, "400 K": 0.84, "500 K": 0.865, "600 K": 0.88}, "notes_on_the_results": {"cautions": ["In this cell, the Bragg reflections are near or over our limit for a glass, so there may be some crystalline order."]}}, "dielectric_response": {"method": "Perturbation theory in r²SCAN+rVV10 by our DFT code, on a shifted 2×2×2 mesh, with the ions' part from the harmonic modes at Γ. One soft mode can dominate that part in a cell.", "known_error": "These weren't themselves checked against measurements. In 356 oxide cells both constants were a median 2% above those of a method in VASP, whose static constant erred by about 25% against measured oxides. That one was 1.6 to 1.8 times too high for five of nine films with much La or Zr, and only 0.4 to 0.6 of the four highest measured constants, those of Nb₂O₅, SrTa₂O₆, LaLuO₃ and a bismuth borate.", "electronic_dielectric_constant": 4.22, "static_dielectric_constant": 28.2, "mean_born_charges_e": {"Al": 2.59, "Hf": 4.72, "La": 4.11, "O": -2.53, "Zr": 4.9}}, "run_times": ["r²SCAN+rVV10 relaxation, perturbation theory with a field and Allen–Feldman sums in our DFT code (103 atoms): 787 s on 16 vCPUs (AMD EPYC)."]}